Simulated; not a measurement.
{"formula": "K2Ca2IrO6", "space_group": "C2/m", "property": "magnetic ground state among collinear orders", "method": {"name": "r²SCAN", "program": "dft", "known_error": "On insulators without a U in our tests, it told rightly whether a magnet has a net moment or is an antiferromagnet in 124 of 135, missed measured ordered moments by 0.4 μB on average, and gave an order to 9 of 22 that really have none. Its competing phases and elements may have used any of our builds. Put on one zero, their energies agreed within 0.13 meV per atom in nine of ten, but about one magnetic run in fifty ended in another state."}, "notes": ["The moments are spins alone, and a site's is that within a sphere whose radius is about 0.4 of its atom's shortest bond. That holds only a third to three quarters of a 4d or 5d ion's spin.", "A label such as O1 counts that element's sites, in the structure's order.", "The values with spin–orbit coupling rest on a further run, with no atom moved and the spins started along c. All the others leave it out.", "With spin–orbit coupling a gap in r²SCAN is usually too narrow, so it needn't be nearer the real one than the gap without.", "The magnetic orders were compared without spin–orbit coupling, which is strong on Ir, and can change which is lowest."], "caution": "Some of these results are doubtful; see the notes after them.", "structure": {"cell": {"a": 5.801, "b": 9.75, "c": 6.47, "beta": 107.09}, "sites": [["K", "4g", 0, 0.1699, 0], ["Ca", "4h", 0, 0.3366, 0.5], ["Ir", "2c", 0, 0, 0.5], ["O", "4i", 0.2194, 0, 0.3216], ["O", "8j", 0.1985, 0.1445, 0.6758]], "relaxed_in": "r²SCAN", "starting_structure": "a calculated one from the Alexandria database"}, "values": {"magnetic_order": "antiferromagnetic", "kind_of_order_is_decided_in_this_method": true, "net_moment_μB_per_formula_unit": 0.0, "site_moments_μB": {"Ir": [1.21, -1.21], "O1": [0.17, -0.17], "O2": [0.18, -0.18]}, "with_spin_orbit": {"sizes_of_spin_moments_μB": {"Ir": 1.14, "O": 0.17}}, "without_it_on_the_same_k_points": {"sizes_of_spin_moments_μB": {"Ir": 1.21, "O": 0.18}}, "list_of_orders": [{"order": "the ground state's order (spins opposed in all of the Ir–Ir pairs at 5.67 Å and all at 6.47 Å)", "energy_meV_per_magnetic_atom": -15.2}, {"order": "spins opposed in all of the Ir–Ir pairs at 5.67 Å and none at 6.47 Å", "energy_meV_per_magnetic_atom": -13.0}, {"order": "spins opposed in half of the Ir–Ir pairs at 5.67 Å and all at 6.47 Å", "energy_meV_per_magnetic_atom": -11.7}, {"order": "spins opposed in half of the Ir–Ir pairs at 5.67 Å and none at 6.47 Å", "energy_meV_per_magnetic_atom": -10.7}, {"order": "parallel spins", "energy_meV_per_magnetic_atom": 0}]}, "ground_state": {"method": "r²SCAN", "program": "dft", "energy_above_hull_meV_per_atom": 7}, "notes_on_the_results": {"notes": ["By their coarse meshes of k-points, the list's energies can be several meV off.", "Spins are opposed in all of the Ir–Ir pairs at 5.67 Å and in none at 5.80 Å.", "This is the lowest state found from seven collinear starts. The list's distances and energies, per Ir, are from rougher runs with fewer k-points, on the structure relaxed from parallel spins. With the full k-points, and relaxed only where that promised a gain, this state lies 15.2 meV per Ir below parallel spins. Relaxing this order promised next to no gain, so its structure is the one to which the parallel start relaxed. The list leaves out further states, from −2.0 up.", "Without a U, the gap in r²SCAN of a compound with moments on an open d shell can be several times too narrow."]}}